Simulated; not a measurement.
{"formula": "Pb3Fe2(PO4)4", "space_group": "P2_1/c", "property": "Bader charges", "method": {"name": "r²SCAN+U (U = 2.5 eV on Fe), with Bader's analysis of the density", "program": "our DFT code", "known_error": "In our tests on over 100 crystals, our DFT code's and VASP's mean charges of an element differed by 0.01 e in the median, and by about 0.3 e at most, in perchlorates, where our DFT code's match a calculation with all the electrons."}, "notes": ["A Bader charge is not an oxidation state: in a salt it's usually smaller, and in an alloy it also counts how the atoms share the space.", "Our own script averages the atoms' charges, and gives any maximum of the density on a bond between two like atoms of a non-metal or metalloid to those atoms.", "The values leave out spin–orbit coupling.", "The remaining notes are on the crystal's structure and ground state.", "In our tests on oxides, the gap in r²SCAN with a U missed measured ones by 0.5 eV on average, and was about as often too wide as too narrow.", "r²SCAN+U can choose the wrong magnetic order, or give one to a crystal that really has none."], "structure": {"cell": {"a": 9.033, "b": 9.1, "c": 9.358, "beta": 116.87}, "sites": [["Pb", "2a", 0, 0, 0], ["Pb", "4e", 0.3011, 0.208, 0.5326], ["Fe", "4e", 0.2462, 0.6327, 0.2428], ["P", "4e", 0.0191, 0.6375, 0.8437], ["P", "4e", 0.4258, 0.5886, 0.6394], ["O", "4e", 0.0789, 0.0034, 0.756], ["O", "4e", 0.0911, 0.7062, 0.7367], ["O", "4e", 0.0984, 0.2537, 0.1325], ["O", "4e", 0.1575, 0.5893, 0.0063], ["O", "4e", 0.3133, 0.0422, 0.1257], ["O", "4e", 0.389, 0.0469, 0.758], ["O", "4e", 0.3955, 0.6477, 0.4765], ["O", "4e", 0.4053, 0.7146, 0.7399]], "relaxed_in": "r²SCAN+U (U = 2.5 eV on Fe)", "starting_structure": "a measured one from the Crystallography Open Database"}, "values": {"mean_charges_e": {"Pb": 1.52, "Fe": 2.07, "P": 3.87, "O": -1.51}, "mean_basin_volumes_Å3": {"Pb": 23.6, "Fe": 7.6, "P": 2.8, "O": 14.9}}, "ground_state": {"method": "r²SCAN+U", "program": "our DFT code", "energy_above_hull_meV_per_atom": 0, "magnetic_order": "antiferromagnetic"}, "notes_on_the_results": {"notes": ["The basins leave out 2% of the cell, where the density is under 0.001 electrons per bohr³."]}, "run_times": {"this_property": ["Our DFT code, r²SCAN+U single point with Bader charges (50 atoms, 60 k-points, spin-polarised): 3.5 min on 16 vCPUs (AMD EPYC)."]}}